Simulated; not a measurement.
{"material": "amorphous SiO₂/largely crystalline HfO₂ with an oxide layer of 50% C and 50% Y", "family": "dipole layers between amorphous silica and largely crystalline hafnia", "design": {"dopant": "Y", "codopant": "C", "share": 50}, "added_cations_1e14_per_cm2": {"C": 3.63, "Y": 3.63}, "method": "Learned potentials made this structure. NEP89 quenched the two films, and PET-MAD relaxed them, and then, with every mass set to 25 u, melted the middle of the stack at 5000 K, held it at 3200 K for 4.5 ps, cooled it to 1400 K in 9 ps and then to 100 K, and relaxed it. r²SCAN at 500 eV (PAW, Γ point, dipole correction) then relaxed it for up to 12 steps, towards 0.12 eV/Å. Atoms tagged 0 stayed where the potentials put them, and those tagged 2 moved as one body. The undoped stacks' and crystalline oxides' values were calculated beforehand in the DFT code, with the same PAW files. A threshold shift is the vacuum step of a blank, which is the same stack with a layer of HfO₂, less this stack's. In trials with C alone, no chain of bonds joined the silica to the hafnia in 12 of 16 cells. The shift of such a cell is that of two separate faces with the oxide between them, and not of a bonded gate stack. About half of the carbon was free CO₂.", "check_against_measurements": "This method missed its check: for six elements, differences between mean shifts were 0.32 V off, where 0.25 was allowed and predicting no change gives 0.44. That supports a large change's direction, and not its size. The other quantities are unchecked. No measured shift was compared for C. Measured with Y alone, in other stacks: −0.14 V for 0.1 nm of its oxide, and −0.22 V for 0.7 nm (Zheng et al., IEEE Transactions on Electron Devices, 2022).", "limits": "There is no silicon channel, gate metal or fixed charge, and the layer was put at the interface by hand. The potentials have no explicit long-range electrostatics. PET-MAD's energies favour large dipoles more than r²SCAN's do, so it probably exaggerates differences between layers. The slab's free faces can set its gap. The melt's height is fixed by an assumed volume for each oxide, which the added thickness mostly repeats.", "note": "This is one small glass. Its step scatters from glass to glass by 0.6 to 1.2 V, depending on the layer, so only the mean of many is a prediction. A state's shares are as the DFT code divides it among the atoms, and another division would give other shares.", "zero_of_the_shifts": "The blank only adds HfO₂ to HfO₂, which should shift nothing, yet its vacuum step lies 0.26 ± 0.05 V from that of the stack with no layer, for an unknown cause. So the zero of these shifts is unsure by about that much, and those from the blank were mostly more negative than the measured ones.", "threshold_shift_of_all_cells_V": {"mean": -0.481, "standard_error": 0.088, "cells": 124, "mean_from_the_stack_with_no_layer": -0.215}, "r2SCAN": {"vacuum_step_hafnia_less_silica_eV": -2.757, "slab_gap_eV": 2.883, "highest_filled_state_shares": {"O": 0.95, "Si": 0.04, "Hf": 0.0, "C": 0.0, "Y": 0.01}, "lowest_empty_state_shares": {"O": 0.44, "Si": 0.0, "Hf": 0.56, "C": 0.0, "Y": 0.0}, "threshold_shift_V": 0.371, "largest_force_left_eV_per_angstrom": 0.109, "dopants": {"C": {"effective_coordination_number": 2.23, "oxygen_bond_angstrom": 1.191, "share_of_its_oxygens_on_Si": 0.0, "share_of_its_oxygens_on_Hf": 0.33}, "Y": {"effective_coordination_number": 5.33, "oxygen_bond_angstrom": 2.249, "share_of_its_oxygens_on_Si": 0.38, "share_of_its_oxygens_on_Hf": 0.57}}, "Si_O_Si_bridges": 44, "oxygens_on_one_Si": 8, "O_O_bonds": 0}, "structure_from_the_learned_potentials": {"cell_angstrom": [10.5, 10.5, 30.0], "elements": "O Si Si Si O O O Si O O O Si Si O Si O Si Si Si O Si O O Si O O O Si Si O O O O O Si O O Si O O Si O O O O Si O O Si O O O O Si O Si O O O Si Si O O Si O O O O O O O O Hf O O Hf O O O O Hf O O Hf Hf O Hf O O O Hf O Hf O O O O O Hf O Hf O O O Hf O O Hf O O Hf Hf O O Hf O O O O Hf Hf O O O O Hf O Hf O O Hf O O O Hf O O O Hf O Hf O O Hf O C O O C Y C Y O O O O Y O O O O O C O Y O", "tags": "1110001111100100011011100101100111000101100000110010101100000111001000012121221112122112221111122121211122121111212222112211112222121122222211211111111111111111111111", "positions_angstrom": [[4.538, 2.418, 14.42], [5.248, 5.156, 11.098], [6.302, 7.411, 9.349], [1.159, 3.825, 6.129], [6.919, 7.622, 6.145], [6.469, 1.469, 6.366], [10.161, 4.15, 10.115], [9.376, 3.252, 11.276], [10.431, 2.231, 12.049], [7.02, 3.151, 14.398], [3.19, 9.091, 11.356], [8.874, 3.632, 6.455], [10.361, 4.846, 8.63], [3.64, 10.471, 13.716], [3.841, 4.795, 5.933], [1.033, 4.197, 7.716], [7.846, 0.888, 7.044], [8.146, 0.888, 10.188], [4.278, 9.717, 10.267], [4.77, 3.497, 5.534], [6.028, 2.038, 15.074], [9.727, 0.662, 10.146], [1.566, 0.514, 10.727], [8.081, 8.376, 7.029], [1.217, 0.791, 8.366], [8.696, 4.129, 12.459], [1.856, 8.238, 7.547], [2.649, 9.418, 12.863], [0.517, 0.017, 9.552], [8.982, 2.022, 6.748], [10.392, 9.069, 8.999], [6.06, 4.191, 12.12], [5.415, 8.535, 10.096], [5.494, 8.143, 13.346], [2.26, 1.358, 7.263], [3.602, 4.779, 7.532], [3.718, 9.927, 8.756], [7.257, 4.306, 13.24], [2.317, 4.683, 5.341], [8.119, 2.475, 10.591], [3.175, 1.508, 14.244], [7.567, 8.204, 8.588], [1.594, 2.268, 6.114], [10.159, 4.002, 5.503], [4.715, 6.122, 5.611], [6.066, 3.047, 6.417], [4.259, 6.096, 12.047], [7.569, 10.427, 11.303], [0.318, 7.854, 8.022], [0.245, 6.421, 8.796], [8.344, 8.572, 13.525], [8.157, 9.908, 6.488], [2.298, 2.019, 12.96], [4.162, 3.597, 8.475], [7.291, 5.719, 13.985], [4.231, 7.091, 13.346], [7.372, 3.883, 5.893], [3.384, 2.216, 8.076], [7.768, 0.681, 8.629], [3.17, 9.232, 7.38], [5.41, 7.195, 6.621], [4.368, 4.258, 9.998], [6.386, 6.176, 10.429], [1.156, 1.171, 12.161], [5.585, 6.609, 8.136], [2.811, 0.039, 6.487], [4.872, 0.484, 10.993], [9.612, 7.793, 6.902], [8.996, 4.578, 7.777], [4.389, 8.449, 6.689], [5.712, 3.369, 7.989], [2.805, 7.939, 13.532], [4.257, 0.021, 24.231], [1.829, 1.841, 21.049], [5.73, 0.022, 22.846], [3.401, 10.487, 20.476], [2.965, 8.778, 24.603], [8.25, 7.02, 22.651], [7.133, 0.307, 19.223], [7.176, 8.776, 20.944], [0.542, 1.729, 19.497], [8.253, 3.521, 22.652], [1.899, 5.113, 20.746], [4.257, 3.522, 24.233], [6.841, 5.274, 23.137], [4.354, 8.715, 20.59], [0.941, 5.094, 18.82], [5.724, 7.022, 22.843], [0.158, 1.771, 24.654], [0.158, 8.773, 24.656], [5.753, 1.7, 18.765], [9.73, 5.542, 20.224], [8.678, 3.773, 20.476], [9.36, 1.812, 20.823], [4.448, 5.178, 20.743], [3.004, 0.022, 22.645], [5.405, 8.77, 24.659], [1.886, 8.772, 21.02], [9.509, 3.521, 24.234], [4.528, 3.4, 18.846], [1.591, 5.276, 23.132], [4.537, 0.108, 18.712], [1.643, 7.111, 19.084], [7.05, 3.322, 19.414], [1.594, 1.773, 23.13], [0.473, 7.025, 22.841], [7.012, 6.786, 19.017], [6.844, 1.772, 23.139], [8.034, 4.338, 16.828], [1.869, 0.068, 19.148], [4.053, 6.502, 16.807], [8.374, 7.052, 20.481], [5.729, 3.522, 22.846], [7.234, 5.292, 21.029], [1.594, 8.774, 23.129], [0.478, 0.023, 22.84], [0.156, 5.273, 24.656], [5.403, 5.273, 24.659], [2.415, 5.234, 17.243], [3.312, 3.42, 20.524], [9.507, 7.022, 24.233], [8.255, 0.016, 22.653], [4.356, 6.825, 18.854], [9.733, 8.703, 20.802], [5.267, 5.066, 17.143], [8.56, 10.373, 20.532], [3.002, 3.524, 22.649], [9.512, 0.019, 24.232], [8.216, 5.274, 24.607], [8.218, 1.774, 24.608], [0.658, 8.887, 19.378], [2.962, 5.278, 24.602], [5.717, 2.124, 16.724], [9.918, 0.079, 19.003], [6.843, 8.772, 23.136], [2.998, 7.031, 22.647], [0.477, 3.524, 22.841], [2.966, 1.775, 24.602], [4.254, 7.024, 24.232], [5.406, 1.772, 24.659], [3.175, 6.99, 20.501], [10.136, 6.038, 17.415], [8.216, 8.771, 24.609], [5.812, 5.141, 19.23], [9.406, 7.802, 18.541], [0.052, 9.85, 16.317], [0.79, 9.141, 16.888], [1.183, 10.178, 12.997], [9.367, 7.053, 17.441], [6.747, 7.374, 15.102], [8.882, 8.173, 12.559], [5.992, 10.257, 12.692], [5.406, 8.027, 16.763], [9.423, 7.782, 11.63], [8.624, 7.394, 16.492], [9.933, 3.718, 15.654], [3.457, 3.275, 16.884], [4.395, 6.33, 14.787], [10.064, 3.444, 18.939], [4.538, 1.718, 20.715], [2.025, 3.147, 18.824], [9.817, 0.034, 15.767], [8.983, 4.037, 16.232], [2.485, 1.697, 15.679], [5.798, 8.724, 18.881], [6.484, 0.588, 14.611]]}, "structure_after_r2SCAN": {"cell_angstrom": [10.5, 10.5, 30.0], "elements": "O Si Si Si O O O Si O O O Si Si O Si O Si Si Si O Si O O Si O O O Si Si O O O O O Si O O Si O O Si O O O O Si O O Si O O O O Si O Si O O O Si Si O O Si O O O O O O O O Hf O O Hf O O O O Hf O O Hf Hf O Hf O O O Hf O Hf O O O O O Hf O Hf O O O Hf O O Hf O O Hf Hf O O Hf O O O O Hf Hf O O O O Hf O Hf O O Hf O O O Hf O O O Hf O Hf O O Hf O C O O C Y C Y O O O O Y O O O O O C O Y O", "tags": "1110001111100100011011100101100111000101100000110010101100000111001000012121221112122112221111122121211122121111212222112211112222121122222211211111111111111111111111", "positions_angstrom": [[4.709, 2.296, 14.22], [5.305, 5.118, 11.011], [6.324, 7.401, 9.334], [1.159, 3.825, 6.129], [6.919, 7.622, 6.145], [6.469, 1.469, 6.366], [10.235, 4.076, 10.074], [9.475, 3.182, 11.232], [10.52, 2.17, 12.039], [7.207, 3.011, 14.14], [3.242, 9.03, 11.314], [8.874, 3.632, 6.455], [10.361, 4.846, 8.63], [3.752, 10.351, 13.646], [3.841, 4.795, 5.933], [1.033, 4.197, 7.716], [7.846, 0.888, 7.044], [8.194, 0.868, 10.162], [4.302, 9.699, 10.234], [4.77, 3.497, 5.534], [6.232, 1.908, 14.805], [9.782, 0.754, 10.07], [1.585, 0.381, 10.712], [8.081, 8.376, 7.029], [1.217, 0.791, 8.366], [8.842, 4.149, 12.36], [1.856, 8.238, 7.547], [2.718, 9.331, 12.82], [0.526, -0.005, 9.524], [8.982, 2.022, 6.748], [10.392, 9.069, 8.999], [6.14, 4.15, 12.002], [5.454, 8.529, 10.101], [5.577, 8.016, 13.203], [2.26, 1.358, 7.263], [3.602, 4.779, 7.532], [3.718, 9.927, 8.756], [7.375, 4.243, 13.067], [2.317, 4.683, 5.341], [8.144, 2.427, 10.655], [3.326, 1.402, 14.085], [7.567, 8.204, 8.588], [1.594, 2.268, 6.114], [10.159, 4.002, 5.503], [4.715, 6.122, 5.611], [6.066, 3.047, 6.417], [4.266, 6.044, 11.892], [7.698, 10.304, 11.22], [0.318, 7.854, 8.022], [0.245, 6.421, 8.796], [8.451, 8.541, 13.368], [8.157, 9.908, 6.488], [2.443, 1.924, 12.822], [4.162, 3.597, 8.475], [7.385, 5.624, 13.85], [4.293, 7.0, 13.199], [7.372, 3.883, 5.893], [3.384, 2.216, 8.076], [7.768, 0.681, 8.629], [3.17, 9.232, 7.38], [5.41, 7.195, 6.621], [4.372, 4.223, 9.984], [6.448, 6.156, 10.391], [1.229, 1.094, 12.124], [5.585, 6.609, 8.136], [2.811, 0.039, 6.487], [4.91, 0.461, 10.959], [9.612, 7.793, 6.902], [8.996, 4.578, 7.777], [4.389, 8.449, 6.689], [5.712, 3.369, 7.989], [2.883, 7.852, 13.473], [4.589, -0.061, 23.763], [2.146, 1.741, 20.578], [6.062, -0.06, 22.378], [3.695, 10.417, 20.018], [3.297, 8.696, 24.135], [8.582, 6.938, 22.184], [7.44, 0.244, 18.83], [7.515, 8.685, 20.488], [0.871, 1.642, 19.0], [8.585, 3.439, 22.185], [2.212, 5.061, 20.303], [4.59, 3.439, 23.766], [7.174, 5.192, 22.67], [4.664, 8.661, 20.196], [1.242, 5.008, 18.375], [6.057, 6.94, 22.376], [0.49, 1.689, 24.186], [0.49, 8.69, 24.188], [6.042, 1.632, 18.422], [10.058, 5.456, 19.785], [9.013, 3.681, 20.019], [9.723, 1.724, 20.358], [4.767, 5.096, 20.352], [3.336, -0.06, 22.177], [5.737, 8.688, 24.191], [2.196, 8.694, 20.55], [9.842, 3.439, 23.766], [4.85, 3.368, 18.441], [1.923, 5.194, 22.664], [4.843, 0.029, 18.308], [2.01, 7.053, 18.584], [7.365, 3.22, 19.033], [1.927, 1.691, 22.663], [0.806, 6.942, 22.373], [7.359, 6.714, 18.541], [7.177, 1.689, 22.671], [8.309, 4.181, 16.502], [2.182, -0.025, 18.669], [4.242, 6.488, 16.519], [8.712, 6.973, 20.005], [6.062, 3.44, 22.379], [7.567, 5.226, 20.569], [1.926, 8.692, 22.661], [0.811, -0.059, 22.372], [0.488, 5.191, 24.188], [5.735, 5.191, 24.192], [2.683, 5.145, 16.865], [3.62, 3.366, 20.076], [9.839, 6.94, 23.766], [8.588, -0.067, 22.185], [4.728, 6.756, 18.526], [10.069, 8.619, 20.326], [5.555, 5.101, 16.768], [8.905, 10.291, 20.068], [3.334, 3.442, 22.182], [9.844, -0.063, 23.765], [8.548, 5.192, 24.139], [8.55, 1.692, 24.14], [0.982, 8.8, 18.885], [3.294, 5.196, 24.135], [5.972, 2.08, 16.43], [10.228, -0.01, 18.521], [7.175, 8.69, 22.669], [3.33, 6.949, 22.18], [0.809, 3.442, 22.373], [3.298, 1.692, 24.134], [4.586, 6.942, 23.764], [5.738, 1.689, 24.192], [3.484, 6.929, 20.075], [10.437, 5.914, 16.94], [8.548, 8.689, 24.142], [6.128, 5.084, 18.818], [9.761, 7.693, 18.081], [0.332, 9.829, 15.892], [1.083, 9.074, 16.394], [1.271, 10.119, 13.003], [9.692, 6.945, 16.98], [6.949, 7.308, 14.891], [9.051, 8.148, 12.434], [6.082, 10.083, 12.527], [5.558, 8.04, 16.422], [9.658, 7.754, 11.545], [8.932, 7.306, 16.058], [10.152, 3.347, 15.362], [3.8, 3.255, 16.461], [4.475, 6.146, 14.563], [10.372, 3.363, 18.479], [4.854, 1.656, 20.289], [2.338, 3.084, 18.401], [10.086, 0.055, 15.408], [9.229, 3.77, 15.922], [2.652, 1.651, 15.515], [6.104, 8.669, 18.498], [6.65, 0.435, 14.411]]}, "run_times": ["melt and quench of 2 cells with the learned potential PET-MAD, 64 runs (166 atoms): 2,106 to 6,745 s each on 4 vCPUs (AMD EPYC, Intel Xeon).", "r²SCAN relaxation, 125 runs (166 atoms): 161 to 999 s each on 16 vCPUs (AMD EPYC, Intel Xeon).", "HSE06 single point, 4 runs (166 atoms): 435 to 1,223 s each on 16 vCPUs (AMD EPYC, Intel Xeon)."]}